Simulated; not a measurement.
{"formula": "HfPd14Zn", "space_group": "P4/mmm", "property": "optical response and colour of a metal", "method": {"name": "r²SCAN", "program": "dft", "known_error": "In our tests on 21 metals, its reflectance near 633 nm missed the measured one by 4 percentage points in the median, but by 19 to 28 in copper, TiN and AuAl₂, and in an earlier test by 38 in VN."}, "notes": ["The spectrum is that of independent particles, without local fields or spin–orbit coupling. The free electrons' damping isn't calculated, but taken as 0.1 eV. The transitions between bands are smeared by 0.1 eV, and their lifetimes, which would smooth peaks and dips, are left out.", "A reflectance is a flat surface's at normal incidence, and the colour is that of its mirror reflection in daylight. They and ε are means over polarisations. The film is free-standing and has that mean ε, and the sunlight is AM1.5G. The sphere is far smaller than the wavelength, and a value for a range is a mean over photon energy.", "The lowest plasmon is taken as the first energy at which ε₁ rises through zero with an ε₂ under 2, or under 5 if that zero is sharp."], "structure": {"cell": {"a": 5.573, "c": 7.77}, "sites": [["Hf", "1a", 0, 0, 0], ["Pd", "1b", 0, 0, 0.5], ["Pd", "1d", 0.5, 0.5, 0.5], ["Pd", "2e", 0, 0.5, 0.5], ["Pd", "2f", 0, 0.5, 0], ["Pd", "8r", 0.2507, 0.2507, 0.2463], ["Zn", "1c", 0.5, 0.5, 0]], "relaxed_in": "r²SCAN", "starting_structure": "a calculated one from the Alexandria database"}, "values": {"unscreened_plasma_energy_of_free_electrons_eV": 4.31, "least_unscreened_plasma_energy_over_polarisations_eV": 3.89, "polarisation_of_plasmon_and_onset": "across c", "lowest_plasmon_eV": null, "interband_onset_eV": null, "reflectance_percent": {"450 nm": 57, "550 nm": 61, "633 nm": 66, "650 nm": 66}, "permittivity_at_633_nm": {"ε1": -10, "ε2": 21}, "interband_ε2": {"0.5 eV": 80, "0.75 eV": 59, "1 eV": 53, "1.25 eV": 36, "1.5 eV": 28, "2 eV": 20, "3 eV": 13, "5 eV": 5.9}, "plasmonic_quality_−ε1/ε2_at_633_nm": 0.5, "colour_CIELAB": {"L*": 83, "a*": 2, "b*": 4, "C*": 5}, "sunlight_absorbed_by_an_opaque_piece_percent": 33, "daylight_through_a_10_nm_film_percent": 23, "width_of_hyperbolic_range_eV": 0.0, "absorption_of_a_small_sphere_in_water_um2_per_um3": {"400 to 700 nm": 16, "700 to 1350 nm": 3.9}, "mean_interband_ε2_from_800_to_2500_nm": 49}, "ground_state": {"method": "r²SCAN", "program": "dft", "energy_above_hull_meV_per_atom": 26, "magnetic_order": "none"}, "notes_on_the_results": {"notes": ["The free electrons' plasma energy is 4.31 eV (4.5 across c and 3.9 along c). The plasmon is given for light polarised across c, where the crystal conducts best. That polarisation's ε₁ first rises through zero at 8.42 eV, but with an ε₂ of 2.2 that is too damped to count as a plasmon. With such a loss a zero counts only if its width is under a fifth of its energy, and this one's width is 5.81 eV. That polarisation has no plasmon up to 24 eV.", "For light polarised across c, the ε₂ of the transitions between bands is already over 1 at 0.3 eV, the lowest energy that is looked at, so no onset is given.", "The absorption of a small sphere of it in water has no strong, clear peak between 0.5 and 5 eV, but rises to 89 μm² per μm³ by 5 eV. The sphere's plasmon needs ε₁ near −3.5 and a small ε₂."]}, "run_times": {"this_property": ["r²SCAN single point with independent-particle optics (16 atoms, 256 k-points, 296 bands, k·p interpolation between the k-points): 5.1 min on 4 vCPUs (Intel Xeon)."]}}